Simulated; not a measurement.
{"formula": "LaYIn4", "space_group": "F-43m", "property": "orbital make-up of the electronic states", "method": {"name": "r²SCAN, with Löwdin's projections of the states", "program": "our DFT code", "known_error": "In our tests on 61 crystals, our DFT code and VASP agreed within 0.05 eV on a centre and 1 point on a share nine times in ten, but another choice of orbitals often changes a share by 10 to 60% of itself, and typically moves a centre by 0.1 eV, or by 0.3 for an early metal's d and 0.7 for a metal's p."}, "notes": ["Our DFT code projects the states on free atoms' orbitals, made orthogonal by Löwdin's method, and our own script averages over energy, so counts and shares are approximate.", "A shell's centre is the mean energy of the middle 80% of its filled states, over all its element's atoms, and its marks are the means around their 10% and 90% points. Its count includes its share of the bonds, so a formally empty shell has one too.", "Energies are from the Fermi level, and states are counted down to −12 eV, or −17 for La 5d, Y 4d, In 5s and In 5p. A shell may have gaps between its marks, so its centre is a mean and needn't be a level. Weight in a distant band can pull a mark far out, and the centre too.", "Densities of states are of both spins, and are converged to about 5%, except beside narrow peaks and in dips. Those at the Fermi level are averaged over about 0.1 eV, so beside a steep edge they take in its tail.", "The rest of the states lies in shells that aren't named, such as most elements' outer s, or in no orbital, as between the atoms. Most metals' empty p shells aren't projected on, so their neighbours' counts and shares take in part of that weight.", "The d shells of La and Y are wide enough to take in part of the neighbours' states, so their weight in the filled states and at the Fermi level can be too high.", "The f shell of La is empty in the free atom, so its count is mixed in from other states, and its weight in the filled states and at the Fermi level depends much on the projection.", "These states are calculated without spin–orbit coupling, which would split In 5p."], "structure": {"cell": {"a": 8.573}, "sites": [["La", "4a", 0, 0, 0], ["Y", "4c", 0.25, 0.25, 0.25], ["In", "16e", 0.6249, 0.6249, 0.6249]], "relaxed_in": "r²SCAN", "starting_structure": "a calculated one from the Alexandria database"}, "values": {"filled_shells": {"La 5d": {"electrons_per_atom": 2.3, "centre_eV": -1.75, "lower_mark_eV": -5.5, "upper_mark_eV": -0.2}, "La 4f": {"electrons_per_atom": 0.1, "centre_eV": -1.27, "lower_mark_eV": -3.6, "upper_mark_eV": -0.2}, "Y 4d": {"electrons_per_atom": 2.0, "centre_eV": -1.48, "lower_mark_eV": -5.1, "upper_mark_eV": -0.2}, "In 5s": {"electrons_per_atom": 1.0, "centre_eV": -5.72, "lower_mark_eV": -8.7, "upper_mark_eV": -2.1}, "In 5p": {"electrons_per_atom": 2.1, "centre_eV": -2.99, "lower_mark_eV": -7.3, "upper_mark_eV": -0.6}}, "states_at_the_fermi_level_per_eV_per_atom": 0.44, "mean_states_per_eV_per_atom_in_ranges_from_the_fermi_level": {"−1.5 to 0 eV": 0.56, "−0.3 to 0 eV": 0.69, "0 to 0.3 eV": 0.35, "0 to 1.5 eV": 0.62}, "shares_at_the_fermi_level_percent": {"In 5p": 32, "La 5d": 31, "Y 4d": 27, "In 5s": 4, "La 4f": 2, "the rest": 4}, "states_at_the_fermi_level_per_eV_per_atom_of_its_element": {"La 5d": 0.82, "La 4f": 0.052, "Y 4d": 0.73, "In 5s": 0.024, "In 5p": 0.21}}, "ground_state": {"method": "r²SCAN", "program": "our DFT code", "energy_above_hull_meV_per_atom": 89, "magnetic_order": "none"}, "notes_on_the_results": {"notes": ["Within 1.5 eV of the Fermi level the density of states, per eV and atom and averaged over about 0.1 eV, is highest (1.43) at the upper end of that range. Within 1.5 eV of the Fermi level it is lowest (0.34) at +0.15 eV."]}, "run_times": {"this_property": ["Our DFT code, r²SCAN single point with density of states (6 atoms, 7×7×7 k-mesh, 13×13×13 k-mesh for the density of states): 29 s on 4 vCPUs (Intel Xeon)."]}}